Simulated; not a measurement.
{"formula": "TiGa2", "space_group": "Cmmm", "property": "optical response and colour of a metal", "method": {"name": "r²SCAN", "program": "dft", "known_error": "In our tests on 21 metals, its reflectance near 633 nm missed the measured one by 4 percentage points in the median, but by 19 to 28 in copper, TiN and AuAl₂, and in an earlier test by 38 in VN."}, "notes": ["The spectrum is that of independent particles, without local fields or spin–orbit coupling. The free electrons' damping isn't calculated, but taken as 0.1 eV. The transitions between bands are smeared by 0.1 eV, and their lifetimes, which would smooth peaks and dips, are left out.", "A reflectance is a flat surface's at normal incidence, and the colour is that of its mirror reflection in daylight. They and ε are means over polarisations. The film is free-standing and has that mean ε, and the sunlight is AM1.5G. The sphere is far smaller than the wavelength, and a value for a range is a mean over photon energy.", "The lowest plasmon is taken as the first energy at which ε₁ rises through zero with an ε₂ under 2, or under 5 if that zero is sharp. The strongest peak of energy loss can lie far higher. Over 8 eV ε₁ often grazes zero, so the plasmon can be many eV wide, and another zero could have counted. Its energy hasn't been tested against measurement."], "values": {"unscreened_plasma_energy_of_free_electrons_eV": 3.84, "least_unscreened_plasma_energy_over_polarisations_eV": 3.2, "polarisation_of_plasmon_and_onset": "along b", "lowest_plasmon_eV": 15.74, "interband_onset_eV": null, "reflectance_percent": {"450 nm": 50, "550 nm": 54, "633 nm": 53, "650 nm": 52}, "permittivity_at_633_nm": {"ε1": 6.3, "ε2": 23}, "interband_ε2": {"0.5 eV": 49, "0.75 eV": 36, "1 eV": 30, "1.25 eV": 32, "1.5 eV": 24, "2 eV": 23, "3 eV": 16, "5 eV": 19}, "colour_CIELAB": {"L*": 78, "a*": -3, "b*": 4, "C*": 5}, "sunlight_absorbed_by_an_opaque_piece_percent": 44, "daylight_through_a_10_nm_film_percent": 19, "width_of_hyperbolic_range_eV": 0.0, "absorption_of_a_small_sphere_in_water_um2_per_um3": {"400 to 700 nm": 12, "700 to 1350 nm": 4.9}, "mean_interband_ε2_from_800_to_2500_nm": 33}, "structure": {"cell": {"a": 3.851, "b": 12.133, "c": 3.961}, "sites": [["Ti", "4i", 0, 0.3479, 0], ["Ga", "2a", 0, 0, 0], ["Ga", "2c", 0.5, 0, 0.5], ["Ga", "4j", 0, 0.1773, 0.5]], "relaxed_in": "r²SCAN", "starting_structure": "a calculated one from the Alexandria database"}, "ground_state": {"method": "r²SCAN", "program": "dft", "energy_above_hull_meV_per_atom": 0, "magnetic_order": "none"}, "notes_on_the_results": {"notes": ["The free electrons' plasma energy is 3.84 eV (4.1 along a, 4.1 along b and 3.2 along c). The plasmon is given for light polarised along b, where the crystal conducts best. That polarisation's ε₁ first rises through zero at 0.92 eV, but with an ε₂ of 36 that is too damped to count as a plasmon. The lowest zero that is sharp, or has little loss, is the plasmon at 15.74 eV.", "Up to 8 eV, the mean ε₂ of the transitions between bands has a local peak of 20 at 4.8 eV. For light polarised along b, the ε₂ of the transitions between bands is already over 1 at 0.3 eV, the lowest energy that is looked at, so no onset is given. A clear window, in which it stays under 1 just above the plasmon, is looked for only where the plasmon lies under 5 eV.", "At 633 nm, depending on the polarisation, it reflects 54% along a, 57% along b and 48% along c, a contrast of 9 points.", "The absorption of a small sphere of it in water has no strong, clear peak between 0.5 and 5 eV, but rises to 28 μm² per μm³ by 5 eV. The sphere's plasmon needs ε₁ near −3.5 and a small ε₂.", "From 2.24 eV to 2.93 eV, ε₁ is negative for one polarisation and positive for another, and that is the widest of several such stretches. But to count as hyperbolic it has to be larger in size than ε₂ in both, and no such range is 0.05 eV wide. Within that stretch it comes nearest at 2.60 eV, where ε is 2.7 + 16i along a, −2.7 + 18i along b and 3.5 + 21i along c."]}, "run_times": {"this_property": ["r²SCAN single point with independent-particle optics (6 atoms, 648 k-points, 324-point k-mesh for the optics, 78 bands, k·p interpolation between the k-points): 48 s on 4 vCPUs (AMD EPYC)."]}}